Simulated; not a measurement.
{"material": "W(110) on Al-ended Ta₂AlC(0001) (211 MAX structure)", "family": "metal films on conducting carbides and nitrides", "design": {"metal": "W(110)", "substrate": "Ta2AlC(0001):Al"}, "interface": "W(110) on Al-ended Ta₂AlC(0001) (211 MAX structure)", "metal_structure": "bcc", "model": "A clean film on a clean face, at 0 K. It is strained to a common cell with at least six of its atoms to a layer, and never to a smaller one or a multiple of that, even where the two lattices match, so it usually meets the face at many different sites. The work of adhesion is the work to part them, or twice the metal's surface energy if that is less. The contact angle follows from it by the Young–Dupré equation.", "method": "r²SCAN+rVV10 with PAW at 450 eV, in the DFT code. The learned potential PET-MAD searched for the face's reconstruction and the film's placing, and DFT relaxed the lowest that it found, with the ceramic's lower half held and the film's outer layers rigid. There is no dipole correction. Each material's crystal and surface energy, and an insulator's band edges, were calculated once beforehand, and aren't among this design's timed runs.", "check_against_measurements": {"summary": "The work of adhesion was compared with published wetting, mostly read at second hand (Samsonov 1980, Xiao 1996, Nicholas 1998, Frage 2002, and others). Nearly all is of liquid drops, whose works were divided by 0.78, the median ratio of the liquids' measured tensions to the calculated surface energies. Only six pairs on these crystals were scored, too few for a verdict. Changes between Ag, Cu, Co and Ni on TiN were 0.89 J/m² off, against 1.68 for predicting none. The one change of substrate was 2.7 J/m² off, against a single doubtful angle for Co on ZrN, so the least change is supported only for a change of metal. On TiN and TiC, Ag, Cu, Co and Sn came out 0.5 to 1.2 J/m² too high. Pairs that reacted in the laboratory or were disputed were left out, though some are allowed here, such as Co on TiC. The angle was not scored, and the height is unchecked. Those six are all on the rock salt structure. Two that were found later, Cu on Mo₂C and Ag on Ti₂SnC, were missed by 0.1 and 0.2 J/m². The second was calculated to wet fully, so its value is just twice silver's surface energy. The other structures are unchecked, as are films of Sb, Bi and compounds.", "properties": {"work of adhesion": {"bar": "missed, with an error in a change of 1.30 J/m² where at most 0.45 was allowed, on 4 independent changes where 8 were needed", "least_change_taken_as_resolved": "1.5 J/m²"}}}, "warnings": ["This face's ending names its highest atoms, or an ionic crystal's highest cation, which needn't make up its whole outer plane."], "work_of_adhesion_J_per_m2": 4.4, "work_to_part_J_per_m2": 4.4, "work_to_part_before_sides_relax_J_per_m2": 4.61, "work_to_part_by_PET_MAD_J_per_m2": 3.8, "given_back_as_sides_relax_J_per_m2": {"film": 0.07, "ceramic": 0.15}, "contact_angle_degrees": 83, "metal_surface_energy_J_per_m2": 3.91, "ceramic_surface_energy_mean_of_both_faces_J_per_m2": 2.78, "first_layer_above_highest_ceramic_atom_angstrom": 2.24, "first_layer_to_nearest_ceramic_atom": {"W–Al": {"least_angstrom": 2.6, "mean_angstrom": 2.66, "film_atoms": 6, "film_atoms_near_the_least": 6, "near_means_within_angstrom": 0.35}, "W–Ta": {"least_angstrom": 4.58, "mean_angstrom": 4.7, "film_atoms": 6, "film_atoms_near_the_least": 6, "near_means_within_angstrom": 0.35}, "W–C": {"least_angstrom": 5.79, "mean_angstrom": 5.93, "film_atoms": 6, "film_atoms_near_the_least": 6, "near_means_within_angstrom": 0.35}}, "in_the_top_angstrom_of_a_cell_of_the_bare_face": "1 Al", "area_angstrom2": 40.8, "film_principal_strains": [-0.0093, -0.0293], "angle_as_laid_between_film_shortest_in_plane_bond_and_face_shortest_repeat_degrees": 19.1, "k_mesh": [5, 3, 1], "crystals": ["Ta₂AlC is indexed in P63/mmc, with a = 3.069 Å, c = 13.909 Å, as DFT relaxed it. It started from the Materials Project's entry mp-1025441, which PET-MAD relaxed first."], "structure_relaxed_by_PET_MAD": {"cell_angstrom": [[4.603, 2.658, 0.0], [-6.137, 5.315, 0.0], [0.0, 0.0, 31.833]], "elements": ["Al", "Al", "Al", "Al", "Al", "Ta", "Ta", "Ta", "Ta", "Ta", "C", "C", "C", "C", "C", "Ta", "Ta", "Ta", "Ta", "Ta", "Al", "Al", "Al", "Al", "Al", "Ta", "Ta", "Ta", "Ta", "Ta", "C", "C", "C", "C", "C", "Ta", "Ta", "Ta", "Ta", "Ta", "W", "W", "W", "W", "W", "W", "W", "W", "W", "W", "W", "W", "W", "W", "W", "W", "W", "W", "W", "W", "W", "W", "W", "W"], "positions_angstrom": [[-3.218, 3.543, 17.231], [3.354, 3.566, 17.222], [0.016, 3.595, 17.323], [-1.628, 5.872, 17.307], [1.554, 1.225, 17.238], [-1.551, 4.395, 14.977], [0.018, 1.794, 14.958], [1.541, 4.422, 14.992], [-4.627, 4.436, 14.994], [3.099, 1.77, 14.98], [-3.075, 5.304, 13.728], [-1.541, 2.648, 13.704], [0.001, 5.315, 13.736], [4.612, 2.664, 13.706], [1.556, 2.661, 13.708], [-3.076, 3.542, 12.46], [3.076, 3.544, 12.455], [0.001, 3.551, 12.459], [-1.535, 6.191, 12.464], [1.541, 0.889, 12.459], [-1.534, 4.429, 10.207], [-0.0, 1.772, 10.207], [1.534, 4.429, 10.207], [-4.603, 4.429, 10.207], [3.069, 1.772, 10.207], [-3.067, 3.544, 7.965], [3.07, 3.544, 7.965], [0.002, 3.544, 7.965], [-1.532, 6.201, 7.965], [-4.601, 6.201, 7.965], [-3.067, 5.316, 6.7], [-1.532, 2.658, 6.7], [0.002, 5.316, 6.7], [-6.135, 5.316, 6.7], [1.536, 2.658, 6.7], [-1.532, 4.43, 5.5], [0.003, 1.773, 5.5], [1.537, 4.43, 5.5], [-4.6, 4.43, 5.5], [-3.066, 7.088, 5.5], [-1.965, 3.892, 19.519], [0.024, 2.034, 19.496], [-4.012, 5.599, 19.588], [0.311, 5.22, 19.537], [2.288, 3.401, 19.584], [-1.761, 7.024, 19.618], [-1.863, 5.414, 21.834], [0.163, 3.644, 21.827], [2.203, 1.872, 21.834], [-4.164, 4.085, 21.832], [-2.127, 2.317, 21.818], [-0.089, 0.548, 21.842], [-2.002, 3.867, 24.098], [0.043, 2.096, 24.098], [-4.048, 5.639, 24.098], [0.299, 5.196, 24.098], [2.345, 3.424, 24.098], [-1.747, 6.968, 24.098], [-1.875, 5.418, 26.333], [0.171, 3.646, 26.333], [2.217, 1.874, 26.333], [-4.176, 4.089, 26.333], [-2.13, 2.317, 26.333], [-0.085, 0.545, 26.333]]}, "structure_relaxed_by_DFT": {"cell_angstrom": [[4.603, 2.658, 0.0], [-6.137, 5.315, 0.0], [0.0, 0.0, 31.833]], "elements": ["Al", "Al", "Al", "Al", "Al", "Ta", "Ta", "Ta", "Ta", "Ta", "C", "C", "C", "C", "C", "Ta", "Ta", "Ta", "Ta", "Ta", "Al", "Al", "Al", "Al", "Al", "Ta", "Ta", "Ta", "Ta", "Ta", "C", "C", "C", "C", "C", "Ta", "Ta", "Ta", "Ta", "Ta", "W", "W", "W", "W", "W", "W", "W", "W", "W", "W", "W", "W", "W", "W", "W", "W", "W", "W", "W", "W", "W", "W", "W", "W"], "positions_angstrom": [[-3.259, 3.537, 17.18], [3.478, 3.481, 17.153], [-0.021, 3.605, 17.274], [-1.658, 5.85, 17.254], [1.628, 1.379, 17.198], [-1.542, 4.388, 14.941], [0.022, 1.797, 14.902], [1.553, 4.406, 14.964], [-4.62, 4.46, 14.947], [3.112, 1.772, 14.915], [-3.065, 5.302, 13.702], [-1.533, 2.646, 13.682], [0.009, 5.319, 13.734], [4.617, 2.673, 13.666], [1.565, 2.659, 13.675], [-3.064, 3.537, 12.443], [3.08, 3.547, 12.427], [0.011, 3.552, 12.434], [-1.521, 6.191, 12.438], [1.553, 0.882, 12.427], [-1.534, 4.429, 10.207], [0.0, 1.772, 10.207], [1.534, 4.429, 10.207], [-4.603, 4.429, 10.207], [3.069, 1.772, 10.207], [-3.067, 3.544, 7.965], [3.07, 3.544, 7.965], [0.002, 3.544, 7.965], [-1.532, 6.201, 7.965], [-4.601, 6.201, 7.965], [-3.067, 5.316, 6.7], [-1.532, 2.658, 6.7], [0.002, 5.316, 6.7], [-6.135, 5.316, 6.7], [1.536, 2.658, 6.7], [-1.532, 4.43, 5.5], [0.003, 1.773, 5.5], [1.537, 4.43, 5.5], [-4.6, 4.43, 5.5], [-3.066, 7.088, 5.5], [-1.996, 3.896, 19.492], [-0.0, 2.036, 19.473], [-4.064, 5.588, 19.528], [0.255, 5.238, 19.515], [2.244, 3.426, 19.488], [-1.816, 7.016, 19.568], [-1.912, 5.418, 21.769], [0.126, 3.646, 21.757], [2.163, 1.878, 21.759], [-4.212, 4.092, 21.774], [-2.172, 2.321, 21.752], [-0.135, 0.556, 21.772], [-2.045, 3.87, 24.036], [0.001, 2.098, 24.036], [-4.091, 5.641, 24.036], [0.257, 5.198, 24.036], [2.302, 3.427, 24.036], [-1.789, 6.97, 24.036], [-1.917, 5.42, 26.271], [0.129, 3.648, 26.271], [2.174, 1.877, 26.271], [-4.218, 4.091, 26.271], [-2.173, 2.32, 26.271], [-0.127, 0.548, 26.271]]}, "run_times": ["search of a film's placings with PET-MAD (64 atoms): 40 s on 16 vCPUs (Intel Xeon).", "r²SCAN+rVV10 relaxation of a slab, 5 runs (24 to 64 atoms): 14 to 186 s each on 16 vCPUs (AMD EPYC, Intel Xeon)."]}